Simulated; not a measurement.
{"formula": "CaAl2Ge2", "space_group": "P-3m1", "property": "band gap", "method": {"name": "HSE06, without phonons or spin–orbit coupling", "program": "dft", "known_error": "In our tests HSE06 closed several narrow gaps, of up to 0.3 eV, and an optical one of 0.75 eV. A zero can also be false where the real crystal has a lower symmetry."}, "caution": "The crystal's structure or ground state is in some doubt; see the notes after the results.", "structure": {"cell": {"a": 4.169, "c": 7.149}, "sites": [["Ca", "1a", 0, 0, 0], ["Al", "2d", "1/3", "2/3", 0.3722], ["Ge", "2d", "1/3", "2/3", 0.7386]], "relaxed_in": "r²SCAN", "starting_structure": "a measured one from the Crystallography Open Database"}, "values": {"band_gap_eV": 0.0}, "ground_state": {"method": "r²SCAN", "program": "dft", "energy_above_hull_meV_per_atom": 0, "band_gap_eV": 0.0, "magnetic_order": "none"}, "notes_on_the_results": {"notes": ["The valence and conduction bands overlap, by at least 0.08 eV.", "The remaining notes are on the crystal's structure and ground state.", "The ground state's bands, in r²SCAN, touch or overlap only slightly, and that functional can close a real gap."]}, "run_times": {"this_property": ["HSE06 single point with band energies (5 atoms, 196 k-points, bands at 2 k-points): 22 s on 16 vCPUs (AMD EPYC)."]}}